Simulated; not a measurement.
{"formula": "Nb2Ru5Ir", "space_group": "Pbam", "property": "Bader charges", "method": {"name": "r²SCAN, with Bader's analysis of the density", "program": "our DFT code", "known_error": "In our tests on over 100 crystals, our DFT code's and VASP's mean charges of an element differed by 0.01 e in the median, and by about 0.3 e at most, in perchlorates, where our DFT code's match a calculation with all the electrons."}, "notes": ["Sites are numbered by element in the order of the structure's list, and are given only where an element's atoms differ by 0.05 e or more.", "A Bader charge is not an oxidation state: in a salt it's usually smaller, and in an alloy it also counts how the atoms share the space.", "Our own script averages the atoms' charges, and gives any maximum of the density on a bond between two like atoms of a non-metal or metalloid to those atoms.", "Electrons between the atoms, as in an electride, count as an atom's unless the density has a maximum there.", "The values leave out spin–orbit coupling."], "values": {"mean_charges_e": {"Nb": 1.41, "Ru": -0.38, "Ir": -0.9}, "charges_of_unlike_sites_e": {"Ru1": -0.36, "Ru2": -0.37, "Ru3": -0.41}, "mean_basin_volumes_Å3": {"Nb": 11.8, "Ru": 15.1, "Ir": 17.3}}, "structure": {"cell": {"a": 5.478, "b": 10.962, "c": 3.878}, "sites": [["Nb", "4g", 0.2485, 0.1266, 0], ["Ru", "2b", 0, 0, 0.5], ["Ru", "4g", 0.2482, 0.8749, 0], ["Ru", "4h", 0.0008, 0.2512, 0.5], ["Ir", "2d", 0, 0.5, 0.5]], "relaxed_in": "r²SCAN", "starting_structure": "a calculated one from the Alexandria database"}, "ground_state": {"method": "r²SCAN", "program": "our DFT code", "energy_above_hull_meV_per_atom": 27, "magnetic_order": "none"}, "run_times": {"this_property": ["Our DFT code, r²SCAN single point with Bader charges (16 atoms, 420 k-points): 42 s on 16 vCPUs (Intel Xeon)."]}}